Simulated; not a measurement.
{"formula": "Cs2PaI2Cl4", "space_group": "I4/mmm", "property": "electric field gradients and quadrupole couplings", "method": {"name": "r²SCAN+rVV10", "program": "dft", "known_error": "In our tests on 74 crystals, none a known magnet or with a U, 83 quadrupole couplings lay typically 10% from the measured ones, but small ones can be far off, and in four salts with nearly degenerate d orbitals Fe's Mössbauer splittings were mostly 1.6 to 3 times too large."}, "notes": ["The gradients are for atoms at rest. Vzz is the tensor's principal value of largest size. A coupling is the size of eQVzz/h, for the isotope's tabulated quadrupole moment Q (Stone, IAEA, INDC(NDS)-0833, 2021).", "Spin–orbit coupling is left out, which can move the gradients at and beside Pa and I. In our tests it moved some heavy elements' by next to nothing, and Bi's in Bi₂Se₃ by over half.", "The gradients are those of the magnetic state, whose order, uneven filling of the orbitals or slight distortion can give a site a gradient or an asymmetry that the structure's symmetry forbids. Where it makes a site's atoms differ, the largest is given. An NQR line leaves out the hyperfine field of that order, which would split it.", "The remaining notes are on the crystal's structure and ground state.", "Few compounds of Pa have been made, so a missing competing phase is likelier than usual.", "A partly filled 5f shell has several states in r²SCAN, and a calculation can end in one that is up to 0.1 eV per atom above the lowest, with another gap and another ranking of the magnetic orders.", "r²SCAN puts the filled 5f levels of protactinium too high and the empty ones too low, so the real gap may be much wider than r²SCAN's, as it was by 1.5 to 2 eV in our tests of three dioxides.", "With spin–orbit coupling a gap in r²SCAN+rVV10 is usually too narrow, so it needn't be nearer the real one than the gap without.", "r²SCAN+rVV10 can choose the wrong magnetic order, or give one to a crystal that really has none."], "caution": "The crystal's structure or ground state is in some doubt; see the notes after the results.", "structure": {"cell": {"a": 7.899, "c": 10.928}, "sites": [["Cs", "4d", 0, 0.5, 0.25], ["Pa", "2a", 0, 0, 0], ["I", "4e", 0, 0, 0.2782], ["Cl", "8h", 0.2354, 0.2354, 0]], "relaxed_in": "r²SCAN+rVV10", "starting_structure": "a calculated one from the Alexandria database"}, "values": {"sites": {"Cs": {"Vzz_1e21_V_per_m2": 2.42, "asymmetry": 0.0, "isotope": "133Cs", "quadrupole_coupling_size_MHz": 0.201, "highest_NQR_line_MHz": 0.043}, "Pa": {"Vzz_1e21_V_per_m2": null}, "I": {"Vzz_1e21_V_per_m2": 7.47, "asymmetry": 0.0, "isotope": "127I", "quadrupole_coupling_size_MHz": 124, "highest_NQR_line_MHz": 37.3}, "Cl": {"Vzz_1e21_V_per_m2": 0.82, "asymmetry": 0.05, "Vzz_axis": "at right angles to c (towards a neighbouring Pa)", "isotope": "35Cl", "quadrupole_coupling_size_MHz": 1.61, "highest_NQR_line_MHz": 0.806}}}, "ground_state": {"method": "r²SCAN+rVV10", "program": "dft", "energy_above_hull_meV_per_atom": 19, "magnetic_order": "ferromagnetic", "kind_of_order_is_decided_in_this_method": false}, "notes_on_the_results": {"notes": ["In 10²¹ V/m², Vzz comes out as +25.5 (asymmetry 0.00) at Pa. That isn't given as a value, since the f shell may be partly filled, and this calculation can't be relied on for which of its orbitals are filled.", "Among the atoms of Cl, Vzz lies along 2 different directions.", "By Löwdin's projections, Cl's p orbital along the axis of Vzz holds 1.75 electrons, and the two across it 1.81 each on average. These counts move charge from anions to cations, so they compare only between sites with like neighbours, and to about 0.03 electron. In our tests an imbalance of under 0.2 electron followed the gradient poorly.", "The remaining notes are on the crystal's structure and ground state.", "The ground state's moments on protactinium are the spins alone, without the orbital moments that spin–orbit coupling brings. The real moments on protactinium, and their order, may be quite different, or they may vanish.", "The magnetic order is undecided, since the lowest states are too close to rank with confidence. The spins lie 7.8 Å or more apart and hardly couple, so they would be paramagnetic at all but the lowest temperatures."]}, "run_times": {"this_property": ["r²SCAN+rVV10 single point with electric field gradients (9 atoms, 128 k-points, spin-polarised): 73 s on 4 vCPUs (Intel Xeon).", "r²SCAN+rVV10 single point (9 atoms, 128 k-points, spin-polarised): 1.7 min on 4 vCPUs (Intel Xeon).", "Together these used 12 vCPU-minutes."]}}